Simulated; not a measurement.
{"property": "XPS core-level shifts at a defect", "host": "hafnon, HfSiO₄", "formula": "HfSiO4", "space_group": "I4_1/amd", "defect": "N on a site of O next to a vacancy of O", "symbol": "N_O–v_O(-1)", "charge": -1, "series": ["Core-level shifts of N in hafnon, HfSiO₄", "Core-level shifts of the host's atoms around a guest on a site of O next to a vacancy of O in hafnon, HfSiO₄"], "method": "Every value is calculated by DFT, and not measured, in the plane-wave PAW program VASP 6.6.1. The cell has 180 sites, on a lattice from r²SCAN in our DFT code, with one mean-value k-point, a cutoff of 410 eV and the PAW files Hf_sv_GW, N, O and Si_GW. The start is the lowest state of this charge in an earlier search of many sites, shapes and spins, in r²SCAN and HSE06. Its relaxation is in the meta-GGA r²SCAN, as a closed shell. That state's bonds, charges and core levels are used to choose at most three atoms, within 5.5 Å of the defect. On that structure, r²SCAN, the screened hybrid HSE06 and the GGA PBEsol give each one's binding energy as the difference of two total energies (ΔSCF), without and with a whole core hole. Its electron leaves the cell, the valence electrons relax, and the atoms and the other core electrons are held. The hole has no spin, and there is no spin–orbit coupling. Such an energy holds a constant of the PAW file, so only its shift is given, from a reference in the same supercell. Our own code aligns each cell with the perfect one by its far atoms' core levels, and takes out the potential of a charged defect's images, as Kumagai and Oba's point charges (Phys. Rev. B 89, 195205) in the crystal's calculated static permittivity. Bader charges are from critic2, with the smooth valence density summed in the whole density's basins, so they can differ from all-electron ones. The warm-ups start from neutral atoms' density, which in a charged cell draws a harmless warning from VASP's mixer (BRMIX).", "definitions": "A positive shift is to a higher binding energy. It's that between two peaks of one sample, with one Fermi level, in the limit of few defects. A defect that moves the Fermi level also moves all the peaks together, which isn't counted. A charged defect's own potential is counted, with no screening by free carriers or by a nearby defect of the other sign. The initial-state part is from the Kohn–Sham core level in the ground state, and the screening part is the rest, which is negative where the electrons screen the hole better than at the reference. The final state is the one that an SCF with a closed shell reached, and there are no satellites, widths or intensities. Few atoms lie beside a dilute defect, so a shift doesn't show that its peak could be seen. A small v is a vacancy.", "lab_check": "This method missed its lab check, whose mark was a mean miss of 25%. On 36 shifts of a host's atom with one or two known bonds changed, r²SCAN's mean miss was 0.63 eV, or 56% of the measured shifts' mean size (59% in HSE06 and 52% in PBEsol). Of the 34 that were measured at 0.3 eV or more, it gave 33 the right sign and 1 almost no shift, but it gave the smaller shift of Si–H in silicon the wrong sign. All are lines of O, C, Si, Ge or As, so no metal's line was checked, and none was measured at a lone defect in a bulk crystal. They are of the same bond at a surface, at an interface or in a film, where its strain, screening and charge differ. Our shift was too large in 13 of the 14 where our defect was charged (mostly O–H), and too small in 15 of the 22 where it was neutral. On 6 shifts between two forms of a guest, mostly in heavily doped or implanted samples, r²SCAN's mean miss was 2.55 eV (89%), with every sign right. Most of that miss is from two shifts in SiO₂ between forms of opposite charge, which it made about 2.5 times too large.", "known_error": "In our tests in r²SCAN, a cell about twice as large moved 35 shifts at 16 charged defects by a mean 0.02 eV (1.5% of their mean size) and at most 0.08, and 12 shifts at 6 neutral ones by a mean 0.04 eV (6%) and at most 0.15, at a deep defect in silicon. A cutoff of 600 eV with harder PAW files for the light elements moved 20 shifts by a mean 0.01 eV (0.7%). Like atoms' core levels in the perfect cells differ by up to 0.04 eV, and mostly by under 0.01, so a shift of under 0.1 eV means little. Searching 61 defects again, with three times the random moves, found a lower state at 7 of their 183 stable charges (4%).", "notes": ["In our tests on a few gas molecules, this PAW file for Hf, with its frozen core, made Hf 4f shifts from the HfO₂ molecule's line about 0.3 eV (19%) larger than all-electron ΔSCF's in PySCF."], "lines": [{"line": "N 1s", "atom": "N1", "which": "the defect's own N", "neighbours_in_r²SCAN": "1 Si at 1.67 Å and 2 Hf at 2.03 to 2.11 Å", "Bader_charge_in_r²SCAN_e": -1.91, "against": "the line of N_O(-1) in the same crystal", "shift_eV": {"r²SCAN": 0.24, "HSE06": 0.24, "PBEsol": 0.21}, "agreement_between_methods": "The three methods agree on the sign. They span 0.03 eV, or 13% of their mean size.", "parts_in_r²SCAN_eV": {"initial_state": 0.3, "screening": -0.06}, "alignment_and_images_included_in_r²SCAN_eV": -0.02, "reference_sites_in_r²SCAN": [{"neighbours": "1 Si at 1.64 Å and 2 Hf at 2.02 to 2.14 Å", "Bader_charge_e": -1.89}]}, {"line": "Hf 4f", "atom": "Hf5", "which": "the Hf whose bonds the defect changes most, or one of several such, which is on or near a site of its own, 2.1 Å from the nearest part of the defect", "neighbours_in_r²SCAN": "1 N at 2.11 Å and 6 O at 2.14 to 2.29 Å", "Bader_charge_in_r²SCAN_e": 2.58, "against": "the line of Hf in the perfect crystal", "shift_eV": {"r²SCAN": -0.98, "HSE06": -0.98, "PBEsol": -0.9}, "agreement_between_methods": "The three methods agree on the sign. They span 0.08 eV, or 8% of their mean size.", "parts_in_r²SCAN_eV": {"initial_state": -0.64, "screening": -0.34}, "alignment_and_images_included_in_r²SCAN_eV": -0.29, "reference_sites_in_r²SCAN": [{"neighbours": "8 O at 2.12 to 2.26 Å", "Bader_charge_e": 2.74}]}, {"line": "O 1s", "atom": "O7", "which": "of the O at and around the defect, the one with the largest initial-state shift, which is on or near a site of its own, 2.5 Å from the nearest part of the defect", "neighbours_in_r²SCAN": "1 Si at 1.64 Å and 2 Hf at 2.08 to 2.29 Å", "Bader_charge_in_r²SCAN_e": -1.47, "against": "the line of O in the perfect crystal", "shift_eV": {"r²SCAN": -0.68, "HSE06": -0.69, "PBEsol": -0.64}, "agreement_between_methods": "The three methods agree on the sign. They span 0.05 eV, or 7% of their mean size.", "parts_in_r²SCAN_eV": {"initial_state": -0.53, "screening": -0.15}, "alignment_and_images_included_in_r²SCAN_eV": -0.28, "reference_sites_in_r²SCAN": [{"neighbours": "1 Si at 1.62 Å and 2 Hf at 2.12 to 2.26 Å", "Bader_charge_e": -1.48}]}], "structure_in_r²SCAN": {"shape": "One N lies on a 3-fold site of O, with 1 Si at 1.67 Å and 2 Hf at 2.03 to 2.11 Å. A 3-fold site of O is empty, 2.33 Å from the N.", "largest_force_eV_per_Å": 0.02, "triplet_above_the_closed_shell_at_this_structure_and_k_point_eV": 3.61, "nearest_and_most_shifted_atoms": {"columns": "atom, x, y and z (Å from the defect's middle), Bader charge (e), and initial-state shift (eV; Hf 4f, N 1s, O 1s and Si 2p) from its own site in the perfect crystal, or for one of the defect's own atoms from its reference", "rows": ["N1 0.001 0.408 1.090 -1.91 +0.30", "Si2 -0.003 -1.405 -2.064 +1.88 -0.91", "Si3 0.003 1.601 2.254 +3.14 -0.83", "Hf4 -0.001 -1.605 0.819 +2.59 -1.06", "Hf5 0.000 1.611 -0.646 +2.58 -0.64", "O6 -0.002 -2.766 -1.092 -1.50 -0.51", "O7 0.001 2.901 1.249 -1.47 -0.53", "O8 1.203 -1.580 -3.229 -1.47 -0.50", "O9 -1.210 -1.580 -3.229 -1.47 -0.51", "O10 -1.222 1.635 -2.586 -1.49 -0.28", "O11 1.222 1.635 -2.586 -1.49 -0.28", "O12 2.107 1.699 -0.294 -1.48 -0.34", "O13 -2.107 1.701 -0.293 -1.48 -0.34", "O14 -2.094 -1.638 0.407 -1.49 -0.34", "O15 2.091 -1.641 0.407 -1.49 -0.34", "O16 -1.205 1.656 3.383 -1.47 -0.40"]}, "references": {"N_O(-1)": "One N lies on a 3-fold site of O, with 1 Si at 1.64 Å and 2 Hf at 2.02 to 2.14 Å."}, "primitive_cell_Å": ["3.2906 3.2906 2.9854", "-3.2906 -3.2906 2.9854", "3.2906 -3.2906 -2.9854"], "supercell_matrix": [[3, 1, 1], [-1, 0, 2], [-2, -3, -2]], "nearest_image_Å": 13.7}, "run_times": ["r²SCAN relaxation in VASP, with core levels and a triplet's single point, 2 runs (179 to 180 atoms): 1,528 to 1,648 s each on 16 vCPUs (AMD EPYC, Intel Xeon).", "r²SCAN relaxation of the perfect cell in VASP, with core levels (180 atoms): 632 s on 16 vCPUs (AMD EPYC).", "r²SCAN single point in VASP, and its Bader charges in critic2, 3 runs (179 to 180 atoms): 389 to 599 s each on 16 vCPUs (AMD EPYC, Intel Xeon).", "r²SCAN single points without a core hole and with each, in VASP, from a semilocal warm-up, 4 runs (179 to 180 atoms): 564 to 1,678 s each on 16 vCPUs (AMD EPYC).", "HSE06 single point without a core hole, in VASP, from a semilocal warm-up, 3 runs (179 to 180 atoms): 2,221 to 2,858 s each on 16 vCPUs (AMD EPYC).", "HSE06 single point with a core hole, in VASP, from a semilocal warm-up, 6 runs (179 to 180 atoms): 2,060 to 2,872 s each on 16 vCPUs (AMD EPYC, Intel Xeon).", "PBEsol single points without a core hole and with each, in VASP, from a semilocal warm-up, 4 runs (179 to 180 atoms): 298 to 1,279 s each on 16 vCPUs (AMD EPYC).", "PBEsol single point without a core hole, in VASP, from a semilocal warm-up (180 atoms): 259 s on 16 vCPUs (AMD EPYC)."]}